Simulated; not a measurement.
{"formula": "KY(TeO3)2", "space_group": "Pnma", "property": "the gap and the moments in a hybrid functional", "method": {"name": "a hybrid functional, starting from the crystal as relaxed in r²SCAN", "program": "dft", "settings": {"hybrid": "r2SCAN0"}, "run_in": "r²SCAN0", "as_run": ["The DFT code calculated the crystal as relaxed in r²SCAN, with no atom moved, in r²SCAN0, which has 25% exact exchange at every range, with the rest of exchange and correlation from r²SCAN."], "in_general": "Bands and any moments are made self-consistent in the hybrid from the ground state's magnetic order, with atoms held and without spin–orbit coupling. The less a crystal screens, the more exact exchange it needs. In our tests against 125 nonmagnetic solids' measured gaps, HSE06 was mostly nearer where PBE0 gave under 5 eV, which averaged 0.5 too wide. PBE0 was nearer above. Beyond 6.5 eV both fell short. The DFT code gives the levels and the moments, and our own scripts find the band edges among them."}, "notes": ["The DFT code calculated the crystal as relaxed in r²SCAN, with no atom moved, in r²SCAN0, which has 25% exact exchange at every range, with the rest of exchange and correlation from r²SCAN."], "values": {"band_gap_by_r²SCAN0_in_eV": 5.19}, "structure": {"cell": {"a": 13.617, "b": 6.013, "c": 8.601}, "sites": [["K", "4c", 0.1277, 0.25, 0.002], ["Y", "4c", 0.4086, 0.25, 0.7882], ["Te", "4c", 0.1975, 0.25, 0.5055], ["Te", "4c", 0.4205, 0.25, 0.2205], ["O", "4c", 0.3318, 0.25, 0.5534], ["O", "4c", 0.4791, 0.25, 0.0242], ["O", "8d", 0.0099, 0.5135, 0.8065], ["O", "8d", 0.2012, 0.0106, 0.368]], "relaxed_in": "r²SCAN", "starting_structure": "a measured one from the Crystallography Open Database"}, "notes_on_the_results": {"notes": ["Band gap (r²SCAN0): 5.19 eV, direct, at Γ. r²SCAN's own gap is 3.45 eV, and direct."]}, "run_times": {"this_calculation": ["r²SCAN0 single point with band energies (40 atoms, 8 k-points, bands at 4 k-points): 53 s on 16 vCPUs (AMD EPYC)."]}}